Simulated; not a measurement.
{"formula": "Ba3Sc2S6", "space_group": "I4/mmm", "property": "refractive index and optical absorption", "method": {"name": "r²SCAN+rVV10 by independent particles, moved to HSE06's gap, without excitons, local fields, phonons or spin–orbit coupling", "program": "dft", "known_error": "In our tests on 54 crystals with direct gaps over 1.2 eV, it missed the refractive index measured below the gap by 3% on average, while Abbe numbers were about a quarter too high, and absorption near the edge was often only half the measured."}, "notes": ["The onsets share the error of HSE06's gap. In our tests on 150 semiconductors to which it gave 1 to 4 eV, HSE06 missed the measured gap by 0.3 eV on average, and was up to about 1 eV too narrow in ionic ones.", "Coordinates of k are in the reciprocal axes of the conventional cell.", "The remaining notes are on the crystal's structure and ground state.", "The gap in r²SCAN+rVV10 is typically 20 to 30% too narrow, by our tests."], "caution": "The crystal's structure or ground state is in some doubt; see the notes after the results.", "structure": {"cell": {"a": 4.927, "c": 24.814}, "sites": [["Ba", "2a", 0, 0, 0], ["Ba", "4e", 0, 0, 0.1758], ["Sc", "4e", 0, 0, 0.3971], ["S", "4e", 0, 0, 0.301], ["S", "8g", 0, 0.5, 0.0826]], "relaxed_in": "r²SCAN+rVV10", "starting_structure": "a calculated one from the Alexandria database"}, "values": {"refractive_index_at_long_wavelengths": 2.3, "electronic_permittivity": 5.28, "refractive_index_at_589_nm": 2.45, "refractive_index_at_589_nm_by_polarisation": {"across c": 2.48, "along c": 2.39}, "birefringence_at_long_wavelengths": 0.05, "birefringence_at_589_nm": 0.093, "abbe_number": null, "onset_of_direct_absorption_at_1_per_μm_eV": 2.85, "onset_above_band_gap_eV": 0.91, "onset_of_direct_absorption_at_10_per_μm_eV": 3.27, "direct_absorption_at_589_nm_per_μm": 0, "efficiency_of_an_ideal_solar_cell_0.5_μm_thick_by_direct_absorption_percent": 5.0}, "ground_state": {"method": "r²SCAN+rVV10", "program": "dft", "energy_above_hull_meV_per_atom": 55, "magnetic_order": "none"}, "notes_on_the_results": {"notes": ["Every transition is moved up by 0.64 eV, which makes the least direct gap 1.94 eV, as in HSE06. That is also its band gap.", "The transition across r²SCAN+rVV10's least direct gap, at the zone-boundary point k = (0.5, 0.5, 0), is forbidden or nearly so: its Kane energy 2|p|²/m is under 0.01 eV. The first transition at that point whose mean Kane energy is 1 eV or more lies 2.53 eV higher.", "Direct absorption that is under 1 per μm, but can still matter in a thick piece, begins at the least direct gap of 1.94 eV.", "Some polarisation reaches 1 per μm at 2.84 eV, and at 3.03 eV all of them do, a spread of 0.19 eV. By axis, it is first reached at 2.84 eV across c and 3.03 eV along c.", "Up to 9 eV, the mean ε₂, smoothed, has peaks of 6.7 at 4.4 eV and 6.8 at 6.9 eV.", "The mean index rises by 0.1482 from 656 to 486 nm, for an Abbe number of 9.8, which doesn't count, since the crystal absorbs at or near those wavelengths.", "Sunlight (AM1.5G) offers 16.0 mA/cm² above the band gap of 1.94 eV, of which a film 500 nm thick on a mirror, with no reflection at its front, absorbs 3.4. With only the radiative loss of a perfect absorber with that gap, a film's efficiency would be 5.0%.", "The remaining notes are on the crystal's structure and ground state.", "The crystal lies 55 meV per atom above another structure of this formula, one from our own calculations in space group R-3c."]}, "run_times": {"this_property": ["HSE06 single point with band energies (11 atoms, 64 k-points, bands at 1 k-point): 20 s on 16 vCPUs (AMD EPYC).", "r²SCAN+rVV10 single point with independent-particle optics, 2 runs (11 atoms, 64 k-points): 22 s (1 k-point for the optics, 43 empty bands) and 3.2 min (80 empty bands) on 4 vCPUs (AMD EPYC).", "Together these used 20 vCPU-minutes."]}}